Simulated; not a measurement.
{"formula": "Sc2NbC2", "space_group": "R-3m", "property": "electric field gradients and quadrupole couplings", "method": {"name": "r²SCAN", "program": "dft", "known_error": "In our tests on 74 crystals, none a known magnet or with a U, 83 quadrupole couplings lay typically 10% from the measured ones, but small ones can be far off, and in four salts with nearly degenerate d orbitals Fe's Mössbauer splittings were mostly 1.6 to 3 times too large."}, "notes": ["The gradients are for atoms at rest. Vzz is the tensor's principal value of largest size. A coupling is the size of eQVzz/h, for the isotope's tabulated quadrupole moment Q (Stone, IAEA, INDC(NDS)-0833, 2021).", "The gradients are those of the magnetic state, whose order, uneven filling of the orbitals or slight distortion can give a site a gradient or an asymmetry that the structure's symmetry forbids. Where it makes a site's atoms differ, the largest is given. An NQR line leaves out the hyperfine field of that order, which would split it."], "caution": "Some of these results are doubtful; see the notes after them.", "values": {"sites": {"Sc": {"Vzz_1e21_V_per_m2": 0.34, "asymmetry": 0.0, "isotope": "45Sc", "quadrupole_coupling_size_MHz": 1.8, "highest_NQR_line_MHz": 0.387}, "Nb": {"Vzz_1e21_V_per_m2": -3.79, "asymmetry": 0.0, "Vzz_axis": "along c", "isotope": "93Nb", "quadrupole_coupling_size_MHz": 29.4, "highest_NQR_line_MHz": 4.89}, "C": {"Vzz_1e21_V_per_m2": 0.08, "asymmetry": 0.0}}}, "structure": {"cell": {"a": 3.231, "c": 24.425}, "sites": [["Sc", "6c", 0, 0, 0.2298], ["Nb", "3a", 0, 0, 0], ["C", "6c", 0, 0, 0.3862]], "relaxed_in": "r²SCAN", "starting_structure": "a guess, made by putting other elements into another crystal's structure, and relaxing or resizing it with learned potentials"}, "ground_state": {"method": "r²SCAN", "program": "dft", "energy_above_hull_meV_per_atom": 23, "magnetic_order": "antiferromagnetic"}, "notes_on_the_results": {"notes": ["By Löwdin's projections, Nb's d orbitals hold 3.86 electrons, and dxy + dx²−y² − (dxz + dyz)/2 − dz² is −0.07, with z along the axis of Vzz. These counts move charge from anions to cations, so they compare only between sites with like neighbours, and to about 0.03 electron. A positive imbalance makes Vzz more positive, but uneven p orbitals, which aren't counted, often outweigh it.", "At Sc and C, a coarser mesh of k-points may change the gradient by up to a quarter, or by 0.04 × 10²¹ V/m² where it is small.", "The remaining notes are on the crystal's structure and ground state.", "The crystal lies 23 meV per atom above another structure of this formula, one from our own calculations in space group P-3m1.", "Only some starts reach its moments, and DFT often gives such a metal moments that the real one lacks, so this one's may not be real."]}, "run_times": {"this_property": ["r²SCAN single point with electric field gradients, 2 runs (5 atoms, spin-polarised): 32 s (2,646 k-points) and 70 s (6,272 k-points) on 16 vCPUs (AMD EPYC).", "r²SCAN single point (5 atoms, 1,250 k-points, spin-polarised): 70 s on 4 vCPUs (AMD EPYC).", "Together these used 32 vCPU-minutes."]}}